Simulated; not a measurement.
{"formula": "In2S3", "space_group": "R-3c", "property": "point defect", "of": {"defect": "P on S's site"}, "method": {"name": "r²SCAN supercell at one k-point, searched from several starting structures in PBEsol, corrected for its size, and set against HSE06's band edges", "program": "VASP 6.6.1, with our DFT code for the band edges and the permittivity, and pydefect 0.10.1 for the correction", "known_error": "Twenty-four acceptors' levels were 0.26 eV from measured ones on average, and mostly too deep; formation energies were 0.5 eV off for Schottky and Frenkel pairs, nearly all in halides, and a like calculation of neutral oxygen vacancies was 0.8 eV off."}, "notes": ["Charges from +3 to −1 were calculated, in a supercell of 50 atoms whose images lie 9.6 Å apart. There, at one mean-value k-point, away from Γ, VASP relaxed 17 defect structures with PBEsol, and then, with r²SCAN, the best at each charge that the defect held. A relaxation stops, often at its first step in the second functional, once it is predicted to gain under 4 meV more in the first or 8 meV in the second, and that gain is counted. One that runs out of steps may have up to 50 meV left. The size correction (after Kumagai and Oba) uses a static permittivity of 17 to 22 by axis.", "Only the nearest neighbours are listed, so longer bonds may be left out.", "The remaining notes are on the crystal's structure and ground state.", "The measured crystal that matches it was made under high pressure, and may be only metastable at normal pressure.", "A real form can lie above another if it is made at high pressure or temperature. DFT can also misrank two forms, as r²SCAN puts rutile above anatase, and hcp Co above bcc."], "caution": "Some of these results are doubtful; see the notes after them.", "values": {"host_band_gap_eV": 1.39, "stable_charges": [3, 1, -1], "further_charges_may_be_stable": true, "transition_levels": [{"charges": "+3/+1", "above_valence_band_eV": 0.98, "below_conduction_band_eV": 0.41}, {"charges": "+1/-1", "above_valence_band_eV": 1.27, "below_conduction_band_eV": 0.12}], "formation_energy_with_fermi_level_at_valence_band_top_eV": {"+3": -1.98, "+1": -0.02, "-1": 2.52}, "formation_energy_with_fermi_level_in_mid_gap_eV": 0.11, "growth_for_these_energies": {"favours_the_defect": "most", "chemical_potentials_from_elements_at_0_K_eV": {"P": 0.0, "S": -0.74}, "in_equilibrium_with": ["elemental P", "solid InP from the Materials Project"]}}, "structure": {"cell": {"a": 6.6, "c": 17.729}, "sites": [["In", "12c", 0, 0, 0.1456], ["S", "18e", 0.2996, 0, 0.25]], "relaxed_in": "r²SCAN", "starting_structure": "a measured one from the Crystallography Open Database"}, "ground_state": {"method": "r²SCAN", "program": "our DFT code", "energy_above_hull_meV_per_atom": 21, "magnetic_order": "none"}, "notes_on_the_results": {"notes": ["Aligned by the mean electrostatic potential, HSE06's valence-band top lies 0.36 eV below r²SCAN's, and its conduction-band bottom 0.02 eV above r²SCAN's, whose gap is 1.01 eV with the supercell's settings. Unless it is said below, a deep level stays put while those edges move, so its depth changes by that edge's shift.", "The level (+3/+1) takes more than one electron at once (negative U), and there the charge +2 lies 0.37 eV higher by a hydrogen-like estimate. The level (+1/−1) is where those two charges cross, but the charge 0 may be stable between them, since not every starting structure settled in the search for a distortion that traps its electron. The charge of −1 may not be stable at all, since the state at a charge of 0 may lie lower.", "At a charge of −1, it has 4 In at 2.53 to 2.60 Å, where S had 4 In at 2.57 to 2.71 Å. At a charge of +1, it has 1 S at 2.18 Å and 3 In at 2.49 to 2.75 Å, where S had 4 In at 2.57 to 2.71 Å (of which 1 In is now 4.03 Å away), and lies 1.1 Å off the site. At a charge of +3, it has 2 S at 2.12 to 2.15 Å and 2 In at 2.58 to 2.71 Å, where S had 4 In at 2.57 to 2.71 Å (of which 2 In are now 4.28 to 4.31 Å away), and lies 1.9 Å off the site, and 2 In atoms have moved 0.7 to 0.8 Å away from the defect's site.", "Not every starting structure settled in the search for a distortion that traps an electron at a charge of +1, so a lower state at a charge of 0 may have been missed.", "These further numbers aren't settled. By r²SCAN's own states, at +3, +2, +1, 0 and −1, (+1/0) lies 0.22 eV inside the conduction band.", "With the Fermi level less than 0.66 eV above the valence-band top its energy is below zero, so it would form until it had pushed the Fermi level back.", "The remaining notes are on the crystal's structure and ground state.", "The crystal lies 21 meV per atom above another structure of this formula, a measured one (COD 4000813) in space group I4_1/amd.", "At its size, the gap in r²SCAN is typically 20 to 40% too narrow, by our tests, and can be under half the real one."]}, "run_times": {"this_property": ["Our DFT code, r²SCAN single point (10 atoms, 50 k-points): 3 s on 4 vCPUs (AMD EPYC 9R45).", "Our DFT code, HSE06 single point with band energies (10 atoms, 4×4×4 k-mesh, bands at 2 k-points): 26 s on 16 vCPUs (AMD EPYC).", "Our DFT code, r²SCAN single point with band energies (10 atoms, 108 k-points, bands at 4 k-points): 4 s on 4 vCPUs (AMD EPYC 9R45).", "Our DFT code, r²SCAN DFPT Γ-point phonons, permittivity and Born charges with their ground state (10 atoms, 100 k-points, 8×8×8 k-mesh for the density and further k-points of its own for the field's response): 2.5 min on 4 vCPUs (Intel Xeon 6975P-C).", "pydefect, finite-size charge corrections, 22 runs: 2 to 4 s each on 4 vCPUs, summing to 50 s.", "Its runs, timed or not, include those on the perfect crystal, and any on an element, but not those behind its hull of competing phases."]}}